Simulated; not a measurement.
{"formula": "BaNd2Ti3O10", "space_group": "P2_1/m", "property": "the electronic and static permittivities, Born charges and optical vibrations at Γ", "method": {"name": "the dielectric response, starting from the crystal as relaxed in revPBE", "program": "our DFT code", "run_in": "revPBE", "as_run": ["Our DFT code calculated the response to a field and the vibrations at Γ by perturbation theory in revPBE, for the relaxed crystal."], "by_quantity": ["birefringence: revPBE, of the electrons alone, at long wavelengths; in size", "refractive index: revPBE, of the electrons alone, at long wavelengths"], "in_general": "Perturbation theory gives the electronic permittivity and, except in most magnets, the Born charges. Where it can't take the ground state's functional, another stands in. Harmonic vibrations give the ions' part. Against measurements, r²SCAN's electronic permittivity was typically 5% off (HSE06's 2%), at worst 31% high or 66% low, and the top frequency 3%. Across 120 crystals, r²SCAN's static permittivity was typically 4% off below 20, and 21% above. Our DFT code gives the electrons' response and force constants. A repeat uses VASP. Our own scripts take slopes where runs give only forces or Berry phases, impose symmetry and sum rules, find the modes, and apply Gonze and Lee's formulas.", "caveats": ["Our PAW files hold the 4f electrons of Nd in the core, as those of a trivalent ion, so its 4f moments and levels are left out unless a method treats that shell by name."]}, "notes": ["Our DFT code calculated the response to a field and the vibrations at Γ by perturbation theory in revPBE, for the relaxed crystal."], "caution": "Some of these results are doubtful; see the notes after them.", "structure": {"cell": {"a": 7.815, "b": 7.703, "c": 14.668, "beta": 97.53}, "sites": [["Ba", "2e", 0.1284, 0.25, 0.5063], ["Ba", "2e", 0.6356, 0.25, 0.5359], ["Nd", "2e", 0.2153, 0.25, 0.8512], ["Nd", "2e", 0.294, 0.25, 0.1696], ["Nd", "2e", 0.7051, 0.25, 0.8434], ["Nd", "2e", 0.7858, 0.25, 0.133], ["Ti", "2a", 0, 0, 0], ["Ti", "2b", 0.5, 0, 0], ["Ti", "4f", 0.0669, 0.5017, 0.2914], ["Ti", "4f", 0.4205, 0.5008, 0.7043], ["O", "2e", 0.0934, 0.25, 0.2945], ["O", "2e", 0.4211, 0.25, 0.7468], ["O", "2e", 0.5548, 0.25, 0.2874], ["O", "2e", 0.5532, 0.25, 0.9839], ["O", "2e", 0.9374, 0.25, 0.978], ["O", "2e", 0.9509, 0.25, 0.7557], ["O", "4f", 0.0556, 0.0482, 0.1306], ["O", "4f", 0.0843, 0.5475, 0.4103], ["O", "4f", 0.1872, 0.5163, 0.7482], ["O", "4f", 0.2439, 0.0422, 0.9769], ["O", "4f", 0.3193, 0.5221, 0.2744], ["O", "4f", 0.3811, 0.0328, 0.5839], ["O", "4f", 0.495, 0.5344, 0.8692]], "relaxed_in": "revPBE", "starting_structure": "a calculated one from the Materials Project"}, "values": {"electronic_permittivity": 5.3, "static_permittivity": null, "refractive_index": 2.301, "birefringence": 0.127, "lowest_optical_vibration_at_Γ_in_cm⁻¹": -116, "highest_vibration_at_Γ_without_the_longitudinal_shift_in_cm⁻¹": 834, "highest_vibration_at_Γ_with_the_longitudinal_shift_in_cm⁻¹": 835}, "notes_on_the_results": {"notes": ["Electronic permittivity ε∞, with the ions held: 5.54 along b, and from 4.96 to 5.40 in the plane of a and c, with a mean of 5.30. Well below the gap and above the vibrations, the mean gives a refractive index of 2.301, and the birefringence is 0.127.", "Born charges in e, as means over directions, with their range over an element's sites: Ba +3.02 to +3.10, Nd +3.89 to +3.99, Ti +5.45 to +5.96, O −2.98 to −2.44.", "The static permittivity is too unsure to count as a result. A vibration at Γ is imaginary, at 116i cm⁻¹, so in revPBE the crystal would distort, unless zero-point motion or heat holds it. The ions' response holds only at a minimum. Moving the atoms along the vibration at 116i cm⁻¹ would lower the space group to Pm. From the electrons and the real vibrations alone, the static permittivity would be 45.9 along b, and from 37.5 to 44.0 in the plane of a and c, with a mean of 42.4.", "Optical vibrations at Γ, without the longitudinal shift, run from 116i to 834 cm⁻¹, and number 189. Other imaginary ones lie at 88i, 67i and 37i cm⁻¹. The lowest one's kinetic energy is 50% Ti and 43% O, and the highest one's 75% O and 25% Ti. With the field that a long polar wave brings, the highest frequency in any direction is 835 cm⁻¹.", "By site, the lowest vibration's kinetic energy is 26% Ti2, 24% Ti1 and 16% O10."], "on_the_method": {"caveats": ["The static permittivity is too unsure to count as a result. A vibration at Γ is imaginary, at 116i cm⁻¹, so in revPBE the crystal would distort, unless zero-point motion or heat holds it.", "Other imaginary ones lie at 88i, 67i and 37i cm⁻¹."]}}, "run_times": {"this_calculation": ["Our DFT code, revPBE DFPT Γ-point phonons, permittivity and Born charges with their ground state (64 atoms, 24 k-points, 96-point k-mesh for the field's response in a reduced basis): 5.0 h on 16 vCPUs (AMD EPYC)."]}}